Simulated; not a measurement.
{"material": "amorphous In₅₉Sn₂₄Ge₁₇ oxide", "family": "amorphous oxide semiconductors", "design": {"base": "In", "second": "Sn", "second_percent": 24, "third": "Ge", "third_percent": 17, "fourth": null, "fourth_percent": 0}, "nominal_atomic_percent": {"Ge": 6.28, "In": 21.81, "O": 63.03, "Sn": 8.87}, "method": "One cell of this glass, which learned potentials quenched from the melt and DFT then relaxed. One cell's values scatter about the glass's. Springs kept the hot anions from pairing. So fast a quench leaves more disorder than a real glass has, and the composition may really crystallise or unmix. VASP then calculated the cells in r²SCAN+rVV10 at one k-point, without spin. A cell counts as relaxed if no force is over 0.15 eV/Å. A learned potential proposes how the ions follow a strain or a field, and directions in which it slides are pinned. That can leave one cell's modulus a fifth too high. The moduli are Voigt's averages, an upper bound. Neighbours are counted within 1.32 times the cation's usual distance to its three nearest anions, and their means are over the cations. The mean bond length averages each kind of bond's median. The formation energy is from the elements' crystals and molecules, whose runs had their own cutoff and k-meshes, with no correction. The electrons' responses are plain r²SCAN's. ε∞ is from our DFT code, by perturbation theory on a 3×3×3 mesh, with the cells as VASP had relaxed them. The ions' part of κ is VASP's, with Born charges from a finite field at one k-point. The spectrum is VASP's, of independent electrons on a 3×3×3 mesh, with the empty bands raised by HSE06's shift. Tauc's line is fitted where α is 30,000 to 200,000 per cm, and no gap is given where it ends well below the cells' lowest transitions. The index is at 633 nm, from our DFT code's ε∞, with that spectrum's dispersion.", "check_against_measurements": {"summary": "Against measurements on dense films and bulk glasses of oxides and oxynitrides, this method's mean error, and its root-mean-square error in a change, were: density 1% low and 5% (45 cases); Young's modulus 18% low and 21% (29 cases); index 1% high and 3% (34 cases); dielectric constant κ 3% low and 37% (76 cases); Tauc gap 13% low and 23% (31 cases, and 1 with no value). Over amorphous materials of all sorts, they were 1% high and 2% for 50 bond lengths, and 1% high and 13% for 53 coordination numbers. No formation energy or thermal conductivity was compared. Those cases had ε∞ from VASP's finite field at one k-point, so the index and κ with our DFT code's ε∞ haven't been compared with measurements.", "properties": {"density": {"bar": "met", "least_change_taken_as_resolved": "12%"}, "Young's modulus": {"bar": "missed, with an error in a change of 21% (23% among films), against a bar of 11% and 64% for predicting no change", "least_change_taken_as_resolved": "26%"}, "refractive index": {"bar": "missed, with an error in a change of 4.1% among films, against a bar of 3.5% and 19% for predicting no change", "least_change_taken_as_resolved": "7%"}, "dielectric constant κ": {"bar": "missed, with an error in a change of 37% (45% among films), against a bar of 15% and 90% for predicting no change", "least_change_taken_as_resolved": "57%"}, "mean bond length": {"bar": "missed, with an error in a change of 2.7% among films, against a bar of 2% and 22% for predicting no change", "least_change_taken_as_resolved": "4%"}, "mean coordination number": {"bar": "missed, with an error in a change of 13% (15% among films), against a bar of 10% and 69% for predicting no change", "least_change_taken_as_resolved": "17%"}}}, "atoms_in_the_cell": {"Ge": 6, "In": 22, "O": 63, "Sn": 9}, "density_g_per_cm3": 6.353, "youngs_modulus_gpa": 110.891, "mean_coordination": 5.486, "mean_bond_length_angstrom": 2.089, "formation_energy_ev_per_atom": -1.772, "static_dielectric_constant": 13.524, "refractive_index": 2.095, "bulk_modulus_gpa": 113.363, "shear_modulus_gpa": 41.471, "electronic_dielectric_constant": 4.167, "hse06_gap_between_levels_at_gamma_ev": 2.435, "failures": [], "structure_from_the_learned_potential": {"cubic_cell_side_angstrom": 10.959, "positions_angstrom": {"Ge": [[10.272, 4.417, 3.942], [0.487, 8.85, 5.519], [4.236, 4.726, 7.855], [8.661, 3.44, 7.502], [5.28, 1.893, 9.403], [3.383, 8.177, 10.728]], "In": [[6.368, 8.326, 1.795], [9.769, 3.871, 10.84], [2.213, 5.826, 5.392], [6.722, 4.907, 9.774], [6.063, 10.814, 3.841], [10.081, 6.172, 6.744], [2.107, 10.241, 8.466], [6.956, 0.414, 6.992], [1.869, 2.257, 0.206], [0.462, 9.57, 0.475], [9.141, 7.367, 0.178], [3.875, 4.839, 0.274], [5.265, 5.826, 4.435], [10.713, 0.971, 6.469], [1.731, 0.169, 3.561], [8.481, 7.587, 4.151], [9.226, 9.421, 8.212], [3.229, 8.108, 3.203], [3.858, 10.958, 0.714], [1.198, 3.201, 8.204], [3.732, 1.455, 6.42], [2.594, 3.234, 3.454]], "O": [[6.697, 4.408, 3.757], [4.982, 7.047, 2.686], [7.508, 2.515, 6.593], [1.875, 6.518, 3.249], [5.582, 1.487, 5.311], [6.33, 9.827, 5.76], [7.215, 9.886, 8.578], [9.941, 9.035, 4.605], [8.381, 3.565, 9.211], [8.35, 5.437, 0.146], [1.558, 1.229, 7.581], [0.811, 7.238, 6.12], [2.592, 6.536, 0.319], [3.783, 7.312, 5.208], [10.301, 2.98, 7.058], [7.219, 6.815, 9.05], [8.017, 0.677, 4.466], [0.344, 9.746, 7.057], [6.667, 1.329, 10.272], [0.263, 5.191, 8.119], [9.771, 5.963, 4.639], [7.481, 8.615, 0.089], [7.864, 6.697, 2.322], [5.037, 7.589, 0.023], [2.794, 5.841, 7.514], [2.607, 1.629, 4.703], [9.13, 3.17, 4.186], [6.256, 1.848, 2.793], [3.285, 10.251, 6.776], [6.745, 7.104, 5.151], [2.784, 9.065, 1.24], [2.298, 4.068, 1.543], [3.942, 1.873, 10.569], [0.228, 10.484, 2.255], [8.311, 5.093, 6.955], [8.855, 0.271, 1.467], [9.03, 0.338, 7.412], [2.358, 4.182, 9.782], [2.127, 8.104, 9.388], [10.451, 4.688, 2.186], [4.607, 5.611, 9.378], [3.67, 4.556, 4.56], [10.214, 8.755, 9.891], [8.273, 3.069, 1.239], [8.774, 7.777, 6.939], [0.922, 4.157, 4.613], [5.578, 3.465, 8.711], [10.843, 0.697, 4.479], [5.724, 10.511, 1.569], [5.486, 5.261, 6.694], [5.328, 7.992, 7.644], [2.621, 1.299, 1.949], [7.714, 9.309, 3.174], [4.187, 9.679, 9.897], [1.779, 9.25, 4.448], [4.26, 9.773, 4.018], [3.252, 3.318, 7.312], [10.771, 7.747, 1.468], [0.175, 2.552, 10.093], [5.084, 0.872, 8.017], [1.738, 10.943, 10.426], [0.123, 5.699, 10.698], [5.826, 4.48, 0.733]], "Sn": [[9.421, 10.694, 3.321], [6.914, 6.733, 7.079], [1.645, 6.072, 9.265], [7.22, 1.248, 1.178], [7.429, 4.775, 1.916], [4.569, 8.972, 6.0], [0.924, 6.033, 1.595], [6.091, 8.592, 9.51], [7.204, 2.568, 4.526]]}}, "structure_relaxed_by_dft": {"cubic_cell_side_angstrom": 10.961, "positions_angstrom": {"Ge": [[10.266, 4.41, 3.944], [0.49, 8.852, 5.52], [4.241, 4.724, 7.867], [8.66, 3.435, 7.496], [5.278, 1.893, 9.399], [3.386, 8.192, 10.73]], "In": [[6.361, 8.313, 1.799], [9.773, 3.875, 10.836], [2.212, 5.821, 5.401], [6.73, 4.906, 9.78], [6.065, 10.81, 3.832], [10.084, 6.169, 6.744], [2.108, 10.247, 8.466], [6.967, 0.411, 7.0], [1.882, 2.292, 0.2], [0.464, 9.575, 0.469], [9.151, 7.364, 0.177], [3.89, 4.883, 0.302], [5.264, 5.82, 4.44], [10.718, 0.974, 6.465], [1.723, 0.174, 3.551], [8.475, 7.593, 4.159], [9.239, 9.427, 8.211], [3.22, 8.107, 3.206], [3.857, 0.007, 0.721], [1.205, 3.207, 8.2], [3.728, 1.451, 6.414], [2.592, 3.231, 3.455]], "O": [[6.687, 4.398, 3.763], [4.961, 7.025, 2.674], [7.493, 2.514, 6.593], [1.849, 6.534, 3.266], [5.563, 1.492, 5.291], [6.329, 9.838, 5.762], [7.225, 9.886, 8.582], [9.943, 9.031, 4.602], [8.388, 3.559, 9.212], [8.351, 5.44, 0.147], [1.562, 1.228, 7.583], [0.81, 7.237, 6.125], [2.59, 6.559, 0.328], [3.778, 7.306, 5.21], [10.307, 2.991, 7.04], [7.23, 6.816, 9.055], [8.018, 0.677, 4.469], [0.341, 9.75, 7.06], [6.672, 1.333, 10.267], [0.262, 5.191, 8.127], [9.763, 5.961, 4.643], [7.489, 8.61, 0.099], [7.859, 6.686, 2.339], [5.043, 7.585, 0.026], [2.796, 5.843, 7.524], [2.591, 1.626, 4.706], [9.109, 3.169, 4.179], [6.262, 1.857, 2.781], [3.291, 10.242, 6.781], [6.734, 7.115, 5.151], [2.787, 9.081, 1.246], [2.292, 4.098, 1.554], [3.941, 1.867, 10.568], [0.222, 10.463, 2.259], [8.311, 5.094, 6.956], [8.871, 0.28, 1.47], [9.038, 0.359, 7.434], [2.382, 4.19, 9.789], [2.129, 8.115, 9.384], [10.449, 4.684, 2.184], [4.622, 5.618, 9.395], [3.667, 4.549, 4.56], [10.225, 8.748, 9.887], [8.284, 3.062, 1.231], [8.775, 7.779, 6.936], [0.921, 4.151, 4.613], [5.582, 3.468, 8.712], [10.837, 0.7, 4.474], [5.728, 10.51, 1.559], [5.492, 5.264, 6.699], [5.338, 7.991, 7.647], [2.609, 1.32, 1.947], [7.714, 9.312, 3.172], [4.201, 9.686, 9.903], [1.784, 9.26, 4.448], [4.267, 9.763, 4.013], [3.256, 3.311, 7.322], [10.78, 7.746, 1.465], [0.184, 2.563, 10.087], [5.085, 0.871, 8.009], [1.737, 10.951, 10.423], [0.128, 5.697, 10.699], [5.834, 4.463, 0.745]], "Sn": [[9.42, 10.689, 3.325], [6.919, 6.728, 7.08], [1.65, 6.076, 9.27], [7.229, 1.245, 1.17], [7.439, 4.765, 1.924], [4.576, 8.965, 5.999], [0.925, 6.027, 1.602], [6.103, 8.587, 9.515], [7.188, 2.562, 4.529]]}}, "run_times": ["r²SCAN response to a field in our DFT code, 4 runs (100 to 103 atoms): 28 to 32 s each on one H100."]}